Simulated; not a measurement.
{"formula": "Cu2InAlSe4", "space_group": "I-42m", "property": "point defect", "of": {"defect": "Co on Cu's site"}, "method": {"name": "DD-RSH-CAM supercell at one k-point, with the atoms held where r²SCAN left them after a search in PBEsol, and corrected for its size", "program": "VASP 6.6.1, with our DFT code for the band gap and the permittivities, and pydefect 0.10.1 for the correction", "known_error": "Only four levels of V to Ni in semiconductors were checked, which were 0.5 eV from measured ones on average and up to 1.2."}, "notes": ["Those differ slightly, which adds to the error of any difference between the runs, and can by itself fail a check.", "Charges from +4 to −2 were calculated, in a supercell of 48 atoms whose images lie 10.6 Å apart. There, at one mean-value k-point, away from Γ, VASP relaxed 36 defect structures with PBEsol, and then, with r²SCAN, the best at each charge that the defect held. A relaxation stops, often at its first step in the second functional, once it is predicted to gain under 4 meV more in the first or 8 meV in the second, and that gain is counted. One that runs out of steps may have up to 50 meV left. The size correction (after Kumagai and Oba) uses a static permittivity of 9.9 to 10.8 by axis, from our DFT code's perturbation theory with r²SCAN. That functional gives this crystal a direct gap of only 0.43 eV, so the permittivity is a rough one, from a coarse k-mesh that avoids the points of high symmetry.", "Where Co has a partly filled d or f shell, its levels are less sure, since its structures and spins come from semilocal functionals, and a hybrid too can misplace such a shell.", "Only the nearest neighbours are listed, so longer bonds may be left out.", "The remaining notes are on the crystal's structure and ground state.", "r²SCAN puts Cu's and Ag's filled d levels too high, so such a compound's gap is typically 0.6 to 1.1 eV too narrow, and can close."], "caution": "Some of these results are doubtful; see the notes after them.", "structure": {"cell": {"a": 5.694, "c": 11.354}, "sites": [["Cu", "4d", 0, 0.5, 0.25], ["In", "2a", 0, 0, 0], ["Al", "2b", 0, 0, 0.5], ["Se", "8i", 0.2341, 0.2341, 0.3673]], "relaxed_in": "r²SCAN", "starting_structure": "a calculated one from the Alexandria database"}, "values": {"host_band_gap_eV": 1.69, "stable_charges": [1, 0], "further_charges_may_be_stable": true, "transition_levels": [{"charges": "+1/0", "above_valence_band_eV": null, "below_conduction_band_eV": null}]}, "ground_state": {"method": "r²SCAN", "program": "our DFT code", "energy_above_hull_meV_per_atom": 5, "magnetic_order": "none"}, "notes_on_the_results": {"notes": ["VASP then ran DD-RSH-CAM on four of the defect's structures and on the perfect cell, with the atoms held. Those are the states that were stable in r²SCAN or might become so, with any other spin that lay lowest in PBEsol but that neither of the two could hold, and the hybrid hasn't tested any other charge. The valence-band top is the perfect cell's highest level, moved by r²SCAN's step from its k-point to the true top, and the gap of 1.7 eV is DD-RSH-CAM's by our DFT code. DD-RSH-CAM's share of exact exchange falls from 100% at short range to 11% at long range, which is the inverse of the crystal's electronic permittivity, and is half way between at 0.4 Å. In our tests DD-RSH-CAM gives Cu₂O its measured gap, but makes those of CuCl, CuBr and CuI 0.5 to 0.8 eV too wide.", "As the Fermi level rises through the gap, the defect's charge goes from +1 to 0. (+1/0) isn't settled: at a charge of 0, a further electron may well be held like the one before it, but this method can't show by how much. It isn't known whether the defect can turn negative.", "Counting from the valence-band top, the study from r²SCAN's energies, in HSE06's gap of 1.2 eV, has (+1/0) at 0.95 eV. That puts (+1/0) 0.23 eV below HSE06's conduction-band bottom.", "At a charge of +1, with three unpaired electrons and 97% of the atoms' spin on one Co, it has 4 Se at 2.42 Å, where Cu had 4 Se at 2.42 Å.", "In DD-RSH-CAM some of the charge is in a band at a charge of +2, so that state is left out.", "At a charge of +4 the run of a structure that isn't among the stable ones in r²SCAN didn't finish soundly, and is left out.", "These further numbers aren't settled. By DD-RSH-CAM's own states, at +2, +1 and 0, (+1/0) lies 0.74 eV inside the conduction band.", "Another form of this crystal is 1 meV per atom lower, so this one may be unstable to a distortion that this supercell can't hold."]}, "run_times": {"this_property": ["Our DFT code, r²SCAN DFPT permittivity and Born charges with their ground state (8 atoms, 200 k-points, further k-points of its own for the field's response): 39 s on 16 vCPUs (AMD EPYC).", "Our DFT code, RPA@r²SCAN dielectric matrix at one q-point with its ground state (8 atoms, 4 k-points, 768 empty bands, 150 eV screening cutoff): 19 s on 16 vCPUs (Intel Xeon).", "Our DFT code, DD-RSH-CAM single point (8 atoms, 75 k-points): 1.9 min on 16 vCPUs (Intel Xeon).", "Our DFT code, DD-RSH-CAM's screened stand-in single point with band energies (8 atoms, 75 k-points, bands at 1 k-point): 47 s on 16 vCPUs (Intel Xeon).", "Our DFT code, r²SCAN single point (8 atoms, 75 k-points): 9 s on 4 vCPUs (Intel Xeon).", "Our DFT code, HSE06 single point with band energies (8 atoms, 75 k-points, bands at 1 k-point): 45 s on 16 vCPUs (Intel Xeon).", "Our DFT code, r²SCAN single point with band energies (8 atoms, 5×5×5 k-mesh, bands at 4 k-points): 9 s on 4 vCPUs (Intel Xeon).", "Our DFT code, r²SCAN DFPT permittivity and Born charges with their ground state (8 atoms, 75 k-points): 17 min on 4 vCPUs (Intel Xeon).", "Our DFT code, r²SCAN DFPT Γ-point phonons with their ground state (8 atoms, 75 k-points): 16 min on 16 vCPUs (Intel Xeon).", "pydefect, finite-size charge corrections, 38 runs: 2 to 5 s each on 4 vCPUs, summing to 1.7 min.", "Its runs, timed or not, include those on the perfect crystal, and the semilocal search for the defect's structures."]}}